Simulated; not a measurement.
{"formula": "Pt3AgAu2", "space_group": "P-3m1", "property": "optical response and colour of a metal", "method": {"name": "r²SCAN", "program": "dft", "known_error": "In our tests on 21 metals, its reflectance near 633 nm missed the measured one by 4 percentage points in the median, but by 19 to 28 in copper, TiN and AuAl₂, and in an earlier test by 38 in VN."}, "notes": ["The spectrum is that of independent particles, without local fields or spin–orbit coupling. The free electrons' damping isn't calculated, but taken as 0.1 eV. The transitions between bands are smeared by 0.1 eV, and their lifetimes, which would smooth peaks and dips, are left out.", "A reflectance is a flat surface's at normal incidence, and the colour is that of its mirror reflection in daylight. They and ε are means over polarisations. The film is free-standing and has that mean ε, and the sunlight is AM1.5G. The sphere is far smaller than the wavelength, and a value for a range is a mean over photon energy.", "r²SCAN puts the filled d bands of Au too high, so any transitions from them begin too low, in a true metal by some tenths of an eV.", "The lowest plasmon is taken as the first energy at which ε₁ rises through zero with an ε₂ under 2, or under 5 if that zero is sharp."], "structure": {"cell": {"a": 2.814, "c": 14.177}, "sites": [["Pt", "1a", 0, 0, 0], ["Pt", "2d", "1/3", "2/3", 0.3345], ["Ag", "1b", 0, 0, 0.5], ["Au", "2d", "1/3", "2/3", 0.8331]], "relaxed_in": "r²SCAN", "starting_structure": "a calculated one from the Open Quantum Materials Database"}, "values": {"unscreened_plasma_energy_of_free_electrons_eV": 6.82, "least_unscreened_plasma_energy_over_polarisations_eV": 5.36, "polarisation_of_plasmon_and_onset": "across c", "lowest_plasmon_eV": null, "interband_onset_eV": null, "reflectance_percent": {"450 nm": 57, "550 nm": 62, "633 nm": 65, "650 nm": 65}, "permittivity_at_633_nm": {"ε1": -9.9, "ε2": 18}, "interband_ε2": {"0.5 eV": 50, "0.75 eV": 45, "1 eV": 32, "1.25 eV": 25, "1.5 eV": 21, "2 eV": 17, "3 eV": 10, "5 eV": 5.2}, "plasmonic_quality_−ε1/ε2_at_633_nm": 0.56, "colour_CIELAB": {"L*": 83, "a*": 0, "b*": 4, "C*": 4}, "sunlight_absorbed_by_an_opaque_piece_percent": 30, "daylight_through_a_10_nm_film_percent": 26, "width_of_hyperbolic_range_eV": 0.0, "absorption_of_a_small_sphere_in_water_um2_per_um3": {"400 to 700 nm": 19, "700 to 1350 nm": 4.0}, "mean_interband_ε2_from_800_to_2500_nm": 34}, "ground_state": {"method": "r²SCAN", "program": "dft", "energy_above_hull_meV_per_atom": 27, "magnetic_order": "none"}, "notes_on_the_results": {"notes": ["The free electrons' plasma energy is 6.82 eV (7.4 across c and 5.4 along c). The plasmon is given for light polarised across c, where the crystal conducts best. That polarisation's ε₁ first rises through zero at 5.53 eV, but with an ε₂ of 5.0 that is too damped to count as a plasmon. That polarisation has no plasmon up to 24 eV.", "For light polarised across c, the ε₂ of the transitions between bands is already over 1 at 0.3 eV, the lowest energy that is looked at, so no onset is given.", "At 633 nm, depending on the polarisation, it reflects 66% across c and 63% along c, a contrast of 3 points.", "The absorption of a small sphere of it in water has no strong, clear peak between 0.5 and 5 eV, but rises to 79 μm² per μm³ by 5 eV. The sphere's plasmon needs ε₁ near −3.5 and a small ε₂.", "From 5.35 eV to 5.53 eV, ε₁ is negative for one polarisation and positive for another. But to count as hyperbolic it has to be larger in size than ε₂ in both, and no such range is 0.05 eV wide. Within that stretch it comes nearest at 5.41 eV, where ε is −0.14 + 5.1i across c and 0.15 + 4.6i along c."]}, "run_times": {"this_property": ["r²SCAN single point with independent-particle optics (6 atoms, 675 k-points, 105 bands, k·p interpolation between the k-points): 82 s on 4 vCPUs (AMD EPYC)."]}}